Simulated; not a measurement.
{"formula": "CuIn5Te8", "space_group": "C2", "property": "electric field gradients and quadrupole couplings", "method": {"name": "r²SCAN+rVV10", "program": "dft", "known_error": "In our tests on 74 crystals, 83 quadrupole couplings of various elements lay typically 10% from the measured ones, and within 25% four times in five, though small ones can be far off."}, "notes": ["The gradients are for atoms at rest. Vzz is the tensor's principal value of largest size. A coupling is the size of eQVzz/h, for the isotope's tabulated quadrupole moment Q (Stone, IAEA, INDC(NDS)-0833, 2021). A site's number counts its element's sites in the structure's order.", "Spin–orbit coupling is left out, which can move the gradients at and beside In and Te. In our tests it moved some heavy elements' by next to nothing, and Bi's in Bi₂Se₃ by over half.", "The remaining notes are on the crystal's structure and ground state.", "r²SCAN+rVV10 puts Cu's and Ag's filled d levels too high, so such a compound's gap is typically 0.6 to 1.1 eV too narrow, and can close.", "With spin–orbit coupling a gap in r²SCAN+rVV10 is usually too narrow, so it needn't be nearer the real one than the gap without."], "caution": "Some of these results are doubtful; see the notes after them.", "structure": {"cell": {"a": 8.762, "b": 12.396, "c": 8.753, "beta": 90.08}, "sites": [["Cu", "2a", 0, 0, 0], ["In", "2a", 0, 0.4883, 0], ["In", "2b", 0, 0.0085, 0.5], ["In", "2b", 0, 0.498, 0.5], ["In", "4c", 0.2384, 0.2486, 0.7585], ["Te", "4c", 0.0242, 0.6371, 0.7525], ["Te", "4c", 0.0275, 0.1271, 0.2319], ["Te", "4c", 0.2306, 0.8715, 0.9768], ["Te", "4c", 0.2476, 0.8598, 0.5271]], "relaxed_in": "r²SCAN+rVV10", "starting_structure": "a calculated one from the Materials Project"}, "values": {"sites": {"Cu": {"Vzz_1e21_V_per_m2": -0.41, "asymmetry": 0.91, "Vzz_axis": "at 40° to its shortest bond (to Te)", "isotope": "63Cu", "quadrupole_coupling_size_MHz": 2.2, "highest_NQR_line_MHz": 1.24}, "In1": {"Vzz_1e21_V_per_m2": -6.78, "asymmetry": 0.8, "isotope": "115In", "quadrupole_coupling_size_MHz": 127, "highest_NQR_line_MHz": 20.0}, "In2": {"Vzz_1e21_V_per_m2": -6.59, "asymmetry": 0.82, "isotope": "115In", "quadrupole_coupling_size_MHz": 123, "highest_NQR_line_MHz": 19.3}, "In3": {"Vzz_1e21_V_per_m2": -0.98, "asymmetry": 0.67, "isotope": "115In", "quadrupole_coupling_size_MHz": 18.2, "highest_NQR_line_MHz": 2.92}, "In4": {"Vzz_1e21_V_per_m2": -6.01, "asymmetry": 0.97, "isotope": "115In", "quadrupole_coupling_size_MHz": 112, "highest_NQR_line_MHz": 17.2}, "Te1": {"Vzz_1e21_V_per_m2": -20.8, "asymmetry": 0.31}, "Te2": {"Vzz_1e21_V_per_m2": -38.2, "asymmetry": 0.36}, "Te3": {"Vzz_1e21_V_per_m2": -39.4, "asymmetry": 0.29}, "Te4": {"Vzz_1e21_V_per_m2": -21.3, "asymmetry": 0.21}}}, "ground_state": {"method": "r²SCAN+rVV10", "program": "dft", "energy_above_hull_meV_per_atom": 0, "magnetic_order": "none"}, "notes_on_the_results": {"notes": ["By Löwdin's projections, Cu's d orbitals hold 9.82 electrons, and dxy + dx²−y² − (dxz + dyz)/2 − dz² is −0.01, with z along the axis of Vzz. These counts move charge from anions to cations, so they compare only between sites with like neighbours, and to about 0.03 electron. A positive imbalance makes Vzz more positive, but uneven p orbitals, which aren't counted, often outweigh it.", "Where the asymmetry is near 1, Vzz's sign and axis say little.", "The remaining notes are on the crystal's structure and ground state.", "Only estimates put some other structures of this formula higher, so one may still be lower. They rest partly on a stored DFT result in the DFT code's r²SCAN, shifted by a fit to the scale of the DFT code's r²SCAN+rVV10, and partly on a structure that a learned potential relaxed, and DFT didn't."]}, "run_times": {"this_property": ["r²SCAN+rVV10 single point with electric field gradients (14 atoms, 72 k-points): 23 s on 16 vCPUs (AMD EPYC).", "r²SCAN+rVV10 single point (14 atoms, 72 k-points): 28 s on 16 vCPUs (AMD EPYC).", "Together these used 14 vCPU-minutes."]}}